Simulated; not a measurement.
{"formula": "Bi6SeO12", "space_group": "R-3", "property": "point defect", "of": {"defect": "Mg on Bi's site"}, "method": {"name": "r²SCAN supercell at one k-point, searched from several starting structures in PBEsol, corrected for its size, and set against HSE06's band edges", "program": "VASP 6.6.1, with our DFT code for the band edges and the permittivity, and pydefect 0.10.1 for the correction", "known_error": "Twenty-four acceptors' levels were 0.26 eV from measured ones on average, and mostly too deep; formation energies were 0.5 eV off for Schottky and Frenkel pairs, nearly all in halides, and a like calculation of neutral oxygen vacancies was 0.8 eV off."}, "notes": ["Charges from +1 to −1 were calculated, in a supercell of 76 atoms whose images lie 10.4 Å apart. There, at one mean-value k-point, away from Γ, VASP relaxed nine defect structures with PBEsol, and then, with r²SCAN, the best at each charge that the defect held. A relaxation stops, often at its first step in the second functional, once it is predicted to gain under 4 meV more in the first or 8 meV in the second, and that gain is counted. One that runs out of steps may have up to 50 meV left. The size correction (after Kumagai and Oba) uses a static permittivity of 25 to 46 by axis.", "This Mg has no valence electron left to give once the defect's charge is −1, so at +1 the further holes are on the host's atoms. Only the nearest neighbours are listed, so longer bonds may be left out. In such a compound of Bi, HSE06's gap may be too wide as well as too narrow, and the levels' depths err with it. The edges' error also passes into the formation energies of charged states, and of those with a shallow or localised carrier.", "The remaining notes are on the crystal's structure and ground state.", "With spin–orbit coupling a gap in r²SCAN is usually too narrow, so it needn't be nearer the real one than the gap without."], "caution": "Some of these results are doubtful; see the notes after them.", "values": {"host_band_gap_eV": 3.03, "stable_charges": [1, -1], "further_charges_may_be_stable": true, "transition_levels": [{"charges": "+1/-1", "above_valence_band_eV": 0.9, "below_conduction_band_eV": 2.13}], "formation_energy_with_fermi_level_at_valence_band_top_eV": {"+1": 0.34, "-1": 2.13}, "formation_energy_with_fermi_level_in_mid_gap_eV": 0.62, "growth_for_these_energies": {"chemical_potentials_from_elements_at_0_K_eV": {"Mg": -5.33, "Bi": -2.31}, "in_equilibrium_with": ["the phases into which the crystal would decompose, in its place", "solid Bi₁₀O₁₂(SeO₄)₃ (structure by analogy)", "solid Bi₁₄O₂₀(SeO₄) (structure by analogy)", "solid MgO from the Materials Project", "solid Bi₂O₂(SeO₃) from the Materials Project"]}}, "structure": {"cell": {"a": 10.412, "c": 9.186}, "sites": [["Bi", "18f", 0.0471, 0.2372, 0.6597], ["Se", "3a", 0, 0, 0], ["O", "18f", 0.0363, 0.161, 0.8894], ["O", "18f", 0.0399, 0.203, 0.3922]], "relaxed_in": "r²SCAN", "starting_structure": "a calculated one from the Alexandria database"}, "ground_state": {"method": "r²SCAN", "program": "our DFT code", "energy_above_hull_meV_per_atom": 103, "magnetic_order": "none"}, "notes_on_the_results": {"notes": ["Aligned by the mean electrostatic potential, HSE06's valence-band top lies 0.47 eV below r²SCAN's, and its conduction-band bottom 0.30 eV above r²SCAN's, whose gap is 2.25 eV with the supercell's settings. These values leave out spin–orbit coupling, which narrows the ground state's gap by 0.13 eV. Unless it is said below, a deep level stays put while those edges move, so its depth changes by that edge's shift.", "The level (+1/−1) is where those two charges cross, but the charge 0 may be stable between them, since the search for a trapped hole found only one that has at most a quarter of its orbital on any one atom, and whose depth this method can't give. Such a carrier can still be a small polaron that one atom shares with its neighbours. By r²SCAN or r²SCAN+rVV10, with the self-interaction taken out, most that we examined had over two thirds of their orbital on seven atoms. The charge of +1 may not be stable at all, since the state at a charge of 0 may lie lower.", "At a charge of −1, it has 5 O at 2.00 to 2.29 Å, where Bi had 4 O at 2.17 to 2.48 Å, and lies 0.5 Å off the site. At a charge of +1, it has 5 O at 2.00 to 2.25 Å, where Bi had 4 O at 2.17 to 2.48 Å, and lies 0.6 Å off the site, and 2 O atoms have moved 0.8 to 0.9 Å off their sites.", "By these energies the crystal can't form from O₂ at 1000 K and 1 bar (−1.10 eV for O), so, of the growths that its competing phases allow, the one that needs the least of that gas is taken, whether or not it is the best. These energies put the crystal 103 meV per atom above its competing phases of other formulas, so it is taken as level with them, which narrows the chemical potentials' range or fixes them.", "These further numbers aren't settled. A state at a charge of 0 isn't counted, since a carrier might trap itself more deeply. If it is counted, then by r²SCAN's own states, at +1, 0 and −1, the metastable (0/−1) lies 0.58 eV above the valence-band top. At a charge of 0 the search for a trapped hole found one that is bound by 0.49 eV, but only 21% of it lies on its leading atom. The distortion that traps the hole costs 0.66 eV, so that its light would peak at 1.88 eV.", "With the Fermi level less than 0.89 eV below the conduction-band bottom its energy is below zero, so it would form until it had pushed the Fermi level back. No growth is in equilibrium with so unstable a crystal. Its own atoms' chemical potentials are on average 0.10 eV higher than those that are used, and one element's may be many times that, which would shift the formation energies, but not the levels.", "The remaining notes are on the crystal's structure and ground state.", "Without spin–orbit coupling, a wide gap in r²SCAN of an oxide of Bi is typically within about 10% of the measured edge of absorption."]}, "run_times": {"this_property": ["Our DFT code, r²SCAN single point, 2 runs (19 atoms): 24 s (54 k-points) and 31 s (144 k-points) on 4 vCPUs.", "Our DFT code, HSE06 single point with band energies (19 atoms, 54 k-points, bands at 2 k-points): 99 s on 16 vCPUs (AMD EPYC).", "Our DFT code, r²SCAN single point with band energies (19 atoms, 80 k-points, bands at 4 k-points): 16 s on 4 vCPUs (Intel Xeon 6975P-C).", "Our DFT code, r²SCAN DFPT Γ-point phonons, permittivity and Born charges with their ground state (19 atoms, 4×4×4 k-mesh, further k-points of its own for the field's response): 3.6 min on 4 vCPUs (Intel Xeon 6975P-C).", "pydefect, finite-size charge corrections, 17 runs: 2 to 5 s each on 4 vCPUs, summing to 58 s.", "Its runs, timed or not, include those on the perfect crystal, and any on an element, but not those behind its hull of competing phases."]}}